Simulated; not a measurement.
{"material": "Y₃Si₅ on H-terminated diamond(111)", "family": "contacts to diamond", "design": {"semiconductor": "diamond", "face": "(111)", "contact": "Y3Si5", "termination": "H"}, "name": "Y₃Si₅ on H-terminated diamond(111)", "semiconductor": "diamond", "semiconductor_face": "(111)", "contact": "Y3Si5", "contact_structure": "AlB₂ type with ordered vacancies", "contact_space_group": "P-62m", "spin": "none, so any magnetic order is left out", "terminating_element": "H", "segregated_element": null, "method": "Periodic cells of alternating semiconductor and contact, each with two interfaces and its own orientation of the contact, which takes the strain. The learned potential PET-MAD chose each cell's endings and arrangement. Our DFT code then relaxed all but the semiconductor's middle in r²SCAN (PAW, 480 eV). A barrier joins r²SCAN's Fermi level to the bulk's HSE06 band edges through the electrostatic potential in that middle, with spin–orbit coupling in the valence edge. It and the interface energy are means of the cell's two interfaces. The interface energy is against the bulk semiconductor and the strained contact, whose strain energy is the learned potential's, at the chemical potentials given, which are in the middle of any range that is left free, and against the pure element for any added atoms. That with no reservoir has each cell at the potentials that favour it least, of those that the two crystals allow. A relaxation has settled once its forces are under 0.12 eV/Å and the next step promises under 0.03 eV, or once they are under 0.35 eV/Å and two steps have gained under 0.03 eV.", "check_against_measurements": {"summary": "This method failed its comparison with measurements on such contacts. Against published hole barriers of 38 contacts on bare or terminated diamond, it was 0.62 eV off (root mean square), and 0.31 eV too high on average. The difference between two contacts or terminations was 0.66 eV off, which ties with the 0.67 eV of predicting none. Compounds and interface energies are unchecked. That comparison came before terminated faces were made to keep their order, and a rerun of most of those cases was no better. The calculated gap is 5.30 eV, against a measured 5.47 (as quoted by Baumann and Nemanich, Journal of Applied Physics 83, 2072, 1998). So these values are this method's, and aren't known to be a real contact's.", "properties": {}}, "notes": ["with one cell, the barrier is that of the arrangement found, and another search could give a different one", "every interface is clean and at 0 K; the search lets the outer 3 to 4 Å of each crystal mix, which for a reactive metal can take up most or all of the contact, as that may be only 11 Å thick", "the search is short and can miss the lowest arrangement, and the barriers have no image lowering or band bending", "the k-mesh is shifted to leave out the zone's centre, so states at a band's very edge aren't sampled; a negative barrier means that the Fermi level lies in the band, and its size is rough", "VASP supplied the band edges' small steps from the k-mesh to the true extrema, and the spin–orbit shift", "each face has one terminating atom for each of its outer atoms, and the search favoured arrangements that keep that layer on it under the contact"], "electron_barrier_eV": 4.41, "hole_barrier_eV": 0.89, "hse06_band_gap_eV": 5.3, "interface_energy_J_per_m2": 0.42, "interface_energy_with_no_reservoir_J_per_m2": 1.02, "values_are": "means over the cells", "cells_without_a_result": 0, "barrier_standard_error_eV": 0.14, "barrier_standard_error_is": "from the 0.14 eV by which such a contact's cells usually scatter", "chemical_potentials_against_the_elements_eV": {"C": 0.0, "Y": -0.96, "Si": -0.58}, "cells": [{"contact_face": "(0001)", "contact_strains_percent": [0.3, 0.3], "area_angstrom2": 38.4, "formula": "C126H14Si15Y12", "electron_barrier_eV": 4.41, "hole_barrier_eV": 0.89, "interface_energy_J_per_m2": 0.42, "k_mesh": [6, 6, 1], "largest_force_eV_per_angstrom": 0.175, "relaxation_settled": true, "thickest_mixed_layer_angstrom": 0.0, "contact_atoms": 27, "contact_atoms_over_3.6_angstrom_from_the_semiconductors": 27, "structure_from_the_learned_potential": {"lattice_angstrom": [[-1.259, 6.541, 0.0], [-5.035, -4.361, 0.0], [-0.443, -2.142, 37.304]], "species": ["Si", "Si", "Si", "Si", "Si", "Y", "Y", "Y", "H", "H", "H", "H", "H", "H", "H", "C", "C", "C", "C", "C", "C", "C", "C", "C", "C", "C", "C", "C", "C", "C", "C", "C", "C", "C", "C", "C", "C", "C", "C", "C", "C", "C", "C", "C", "C", "C", "C", "C", "C", "C", "C", "C", "C", "C", "C", "C", "C", "C", "C", "C", "C", "C", "C", "C", "C", "C", "C", "C", "C", "C", "C", "C", "C", "C", "C", "C", "C", "C", "C", "C", "C", "C", "C", "C", "C", "C", "C", "C", "C", "C", "C", "C", "C", "C", "C", "C", "C", "C", "C", "C", "C", "C", "C", "C", "C", "C", "C", "C", "C", "C", "C", "C", "C", "C", "C", "C", "C", "C", "C", "C", "C", "C", "C", "C", "C", "C", "C", "C", "C", "C", "C", "C", "C", "C", "C", "C", "C", "C", "C", "C", "C", "H", "H", "H", "H", "H", "H", "H", "Y", "Y", "Y", "Si", "Si", "Si", "Si", "Si", "Y", "Y", "Y", "Si", "Si", "Si", "Si", "Si", "Y", "Y", "Y"], "cartesian_positions_angstrom": [[-3.617, -0.217, -14.527], [-1.771, 3.533, -14.524], [-1.254, -0.713, -14.53], [-4.677, -3.28, -14.524], [-3.777, 2.19, -14.524], [-1.733, 1.412, -12.56], [-2.86, -2.193, -12.557], [-5.468, 0.807, -12.556], [-2.527, 2.909, -9.558], [-5.04, -1.452, -9.56], [-5.039, 2.906, -9.559], [-1.26, 0.726, -9.558], [-1.264, 5.081, -9.558], [-2.524, -1.451, -9.558], [-3.778, 0.729, -9.556], [-2.523, 2.907, -8.45], [-5.041, -1.453, -8.453], [-5.04, 2.906, -8.451], [-1.262, 0.727, -8.449], [-1.263, 5.087, -8.448], [-3.78, 0.726, -8.448], [-2.524, -1.455, -8.448], [-1.264, -0.727, -7.971], [-3.782, 3.632, -7.97], [-3.783, -0.729, -7.969], [-5.039, 1.452, -7.97], [-2.521, 1.454, -7.97], [-5.038, -2.906, -7.971], [-1.263, 3.634, -7.97], [-1.261, -0.727, -6.421], [-3.778, 3.634, -6.42], [-3.778, -0.728, -6.419], [-5.04, 1.454, -6.421], [-2.521, 1.454, -6.421], [-5.038, -2.907, -6.422], [-1.262, 3.634, -6.422], [-3.78, 2.18, -5.908], [-1.262, 2.18, -5.908], [-2.52, 4.361, -5.907], [-5.039, 0.0, -5.909], [-3.778, -2.182, -5.907], [-2.52, 0.001, -5.906], [-0.004, 0.0, -5.904], [-3.779, 2.18, -4.367], [-1.262, 2.182, -4.368], [-2.519, 4.36, -4.366], [-5.038, -0.001, -4.369], [-3.78, -2.18, -4.368], [-2.521, -0.001, -4.366], [-0.002, -0.001, -4.364], [-5.038, -1.453, -3.854], [-1.261, 5.086, -3.853], [-3.78, 0.726, -3.854], [-5.037, 2.907, -3.854], [-1.262, 0.728, -3.854], [-2.521, 2.907, -3.854], [-2.52, -1.456, -3.854], [-5.036, -1.454, -2.313], [-1.259, 5.088, -2.313], [-3.777, 0.727, -2.313], [-5.036, 2.907, -2.313], [-1.259, 0.727, -2.313], [-2.518, 2.907, -2.313], [-2.518, -1.454, -2.313], [-3.777, -0.727, -1.799], [-5.036, 1.454, -1.799], [-2.518, 1.454, -1.799], [-3.777, 3.634, -1.799], [-5.036, -2.907, -1.799], [-1.259, 3.634, -1.799], [-1.259, -0.727, -1.799], [-3.777, -0.727, -0.257], [-5.036, 1.454, -0.257], [-2.518, 1.454, -0.257], [-3.777, 3.634, -0.257], [-5.036, -2.907, -0.257], [-1.259, 3.634, -0.257], [-1.259, -0.727, -0.257], [-2.518, 0.0, 0.257], [-3.777, 2.18, 0.257], [-1.259, 2.18, 0.257], [-2.518, 4.361, 0.257], [-3.777, -2.18, 0.257], [-5.036, 0.0, 0.257], [-1.259, 6.541, 0.257], [-2.518, 0.0, 1.799], [-3.777, 2.18, 1.799], [-1.259, 2.18, 1.799], [-2.518, 4.361, 1.799], [-3.777, -2.18, 1.799], [-5.036, 0.0, 1.799], [-1.259, 6.541, 1.799], [-1.259, 0.727, 2.313], [-2.518, 2.907, 2.313], [-5.036, -1.454, 2.313], [-1.259, 5.088, 2.313], [-2.518, -1.454, 2.313], [-3.777, 0.727, 2.313], [-5.036, 2.907, 2.313], [-1.259, 0.724, 3.854], [-2.519, 2.907, 3.854], [-5.034, -1.454, 3.854], [-1.259, 5.086, 3.854], [-2.517, -1.452, 3.853], [-3.775, 0.728, 3.854], [-5.034, 2.908, 3.854], [-5.036, 1.453, 4.366], [-3.776, -0.726, 4.366], [-1.258, -0.729, 4.368], [-2.516, 1.454, 4.367], [-3.776, 3.636, 4.367], [-5.036, -2.908, 4.366], [-1.259, 3.632, 4.367], [-3.776, -0.727, 5.907], [-5.035, 1.453, 5.906], [-2.518, 1.452, 5.907], [-1.259, -0.728, 5.909], [-3.778, 3.633, 5.908], [-1.257, 3.634, 5.907], [-5.036, -2.908, 5.907], [-6.293, 2.179, 6.421], [-3.777, 2.179, 6.422], [-1.26, 2.18, 6.42], [-2.517, -0.001, 6.422], [-3.778, -2.181, 6.422], [-5.034, 0.0, 6.421], [-2.518, 4.358, 6.42], [-1.258, 2.179, 7.969], [-6.295, 2.178, 7.97], [-3.778, 2.178, 7.97], [-3.776, -2.18, 7.972], [-5.035, 0.0, 7.97], [-2.517, 4.362, 7.97], [-2.516, -0.001, 7.971], [-5.036, -1.454, 8.447], [-2.517, -1.454, 8.45], [-5.037, 2.906, 8.447], [-2.518, 2.907, 8.446], [-3.775, 0.725, 8.45], [-1.258, 0.726, 8.451], [-1.258, 5.086, 8.452], [-2.52, 2.909, 9.554], [-5.034, -1.452, 9.557], [-5.037, 2.904, 9.556], [-2.518, -1.454, 9.56], [-3.774, 0.723, 9.558], [-1.255, 0.73, 9.559], [-1.254, 5.083, 9.56], [-0.87, 3.015, 12.518], [-4.574, 2.217, 12.521], [-2.175, -0.714, 12.522], [-4.222, 0.052, 14.478], [-2.956, 3.689, 14.478], [-1.345, 5.48, 14.479], [-2.217, 1.395, 14.485], [-4.057, -2.352, 14.488], [-2.2, -0.742, 16.533], [-0.881, 3.066, 16.534], [-4.533, 2.197, 16.534], [-4.217, 0.049, 18.629], [-2.958, 3.686, 18.629], [-4.063, -2.36, 18.632], [-1.343, 5.48, 18.632], [-2.208, 1.392, 18.633], [-2.2, -0.742, 20.728], [-0.88, 3.065, 20.727], [-4.533, 2.196, 20.728]]}, "structure_relaxed_in_r2scan": {"lattice_angstrom": [[-1.259, 6.541, 0.0], [-5.035, -4.361, 0.0], [-0.456, -2.129, 38.427]], "species": ["Si", "Si", "Si", "Si", "Si", "Y", "Y", "Y", "H", "H", "H", "H", "H", "H", "H", "C", "C", "C", "C", "C", "C", "C", "C", "C", "C", "C", "C", "C", "C", "C", "C", "C", "C", "C", "C", "C", "C", "C", "C", "C", "C", "C", "C", "C", "C", "C", "C", "C", "C", "C", "C", "C", "C", "C", "C", "C", "C", "C", "C", "C", "C", "C", "C", "C", "C", "C", "C", "C", "C", "C", "C", "C", "C", "C", "C", "C", "C", "C", "C", "C", "C", "C", "C", "C", "C", "C", "C", "C", "C", "C", "C", "C", "C", "C", "C", "C", "C", "C", "C", "C", "C", "C", "C", "C", "C", "C", "C", "C", "C", "C", "C", "C", "C", "C", "C", "C", "C", "C", "C", "C", "C", "C", "C", "C", "C", "C", "C", "C", "C", "C", "C", "C", "C", "C", "C", "C", "C", "C", "C", "C", "C", "H", "H", "H", "H", "H", "H", "H", "Y", "Y", "Y", "Si", "Si", "Si", "Si", "Si", "Y", "Y", "Y", "Si", "Si", "Si", "Si", "Si", "Y", "Y", "Y"], "cartesian_positions_angstrom": [[-3.607, -0.242, -15.124], [-1.751, 3.536, -15.083], [-1.225, -0.718, -15.144], [-4.648, -3.249, -15.124], [-3.741, 2.193, -15.144], [-1.802, 1.315, -13.145], [-2.754, -2.221, -13.202], [-5.453, 0.952, -13.145], [-2.521, 2.906, -9.564], [-5.034, -1.454, -9.564], [-5.03, 2.908, -9.562], [-1.258, 0.729, -9.568], [-1.252, 5.089, -9.566], [-2.516, -1.45, -9.566], [-3.773, 0.732, -9.562], [-2.517, 2.907, -8.458], [-5.034, -1.453, -8.458], [-5.032, 2.907, -8.456], [-1.258, 0.728, -8.46], [-1.256, 5.09, -8.458], [-3.774, 0.728, -8.456], [-2.516, -1.453, -8.459], [-1.257, -0.725, -7.973], [-3.774, 3.635, -7.972], [-3.775, -0.727, -7.972], [-5.032, 1.454, -7.971], [-2.515, 1.454, -7.972], [-5.034, -2.907, -7.974], [-1.257, 3.635, -7.974], [-1.257, -0.726, -6.422], [-3.778, 3.634, -6.424], [-3.775, -0.725, -6.423], [-5.033, 1.454, -6.422], [-2.514, 1.454, -6.424], [-5.034, -2.908, -6.425], [-1.257, 3.635, -6.424], [-3.773, 2.18, -5.91], [-1.256, 2.181, -5.909], [-2.517, 4.36, -5.912], [-5.034, 0.0, -5.909], [-3.777, -2.179, -5.909], [-2.516, 0.001, -5.911], [0.003, 0.0, -5.911], [-3.778, 2.18, -4.367], [-1.259, 2.18, -4.368], [-2.518, 4.361, -4.369], [-5.034, 0.0, -4.367], [-3.776, -2.178, -4.367], [-2.514, 0.0, -4.369], [0.002, -0.001, -4.369], [-5.036, -1.454, -3.854], [-1.258, 5.087, -3.856], [-3.774, 0.726, -3.855], [-5.035, 2.909, -3.854], [-1.256, 0.726, -3.855], [-2.518, 2.906, -3.855], [-2.516, -1.453, -3.855], [-5.036, -1.454, -2.313], [-1.259, 5.088, -2.313], [-3.777, 0.727, -2.313], [-5.036, 2.907, -2.313], [-1.259, 0.727, -2.313], [-2.518, 2.907, -2.313], [-2.518, -1.454, -2.313], [-3.777, -0.727, -1.799], [-5.036, 1.454, -1.799], [-2.518, 1.454, -1.799], [-3.777, 3.634, -1.799], [-5.036, -2.907, -1.799], [-1.259, 3.634, -1.799], [-1.259, -0.727, -1.799], [-3.777, -0.727, -0.257], [-5.036, 1.454, -0.257], [-2.518, 1.454, -0.257], [-3.777, 3.634, -0.257], [-5.036, -2.907, -0.257], [-1.259, 3.634, -0.257], [-1.259, -0.727, -0.257], [-2.518, 0.0, 0.257], [-3.777, 2.18, 0.257], [-1.259, 2.18, 0.257], [-2.518, 4.361, 0.257], [-3.777, -2.18, 0.257], [-5.036, 0.0, 0.257], [-1.259, 6.541, 0.257], [-2.518, 0.0, 1.799], [-3.777, 2.18, 1.799], [-1.259, 2.18, 1.799], [-2.518, 4.361, 1.799], [-3.777, -2.18, 1.799], [-5.036, 0.0, 1.799], [-1.259, 6.541, 1.799], [-1.259, 0.727, 2.313], [-2.518, 2.907, 2.313], [-5.036, -1.454, 2.313], [-1.259, 5.088, 2.313], [-2.518, -1.454, 2.313], [-3.777, 0.727, 2.313], [-5.036, 2.907, 2.313], [-1.259, 0.728, 3.854], [-2.515, 2.905, 3.854], [-5.036, -1.455, 3.854], [-1.259, 5.089, 3.854], [-2.518, -1.456, 3.855], [-3.778, 0.727, 3.854], [-5.035, 2.907, 3.854], [-5.036, 1.454, 4.368], [-3.777, -0.728, 4.366], [-1.26, -0.726, 4.366], [-2.518, 1.452, 4.368], [-3.774, 3.631, 4.366], [-5.034, -2.908, 4.367], [-1.258, 3.635, 4.367], [-3.778, -0.729, 5.908], [-5.036, 1.454, 5.91], [-2.516, 1.451, 5.911], [-1.26, -0.727, 5.908], [-3.774, 3.632, 5.908], [-1.258, 3.633, 5.908], [-5.035, -2.907, 5.91], [-6.295, 2.181, 6.422], [-3.776, 2.18, 6.423], [-1.258, 2.18, 6.423], [-2.52, -0.003, 6.422], [-3.774, -2.182, 6.42], [-5.035, -0.0, 6.421], [-2.516, 4.36, 6.422], [-1.258, 2.18, 7.972], [-6.292, 2.18, 7.972], [-3.776, 2.18, 7.971], [-3.776, -2.18, 7.973], [-5.035, -0.0, 7.97], [-2.517, 4.36, 7.971], [-2.517, -0.001, 7.971], [-5.035, -1.454, 8.456], [-2.516, -1.455, 8.455], [-5.034, 2.908, 8.456], [-2.518, 2.906, 8.456], [-3.775, 0.727, 8.455], [-1.258, 0.725, 8.457], [-1.258, 5.087, 8.457], [-2.519, 2.905, 9.563], [-5.031, -1.452, 9.564], [-5.034, 2.906, 9.562], [-2.518, -1.46, 9.563], [-3.772, 0.725, 9.561], [-1.259, 0.726, 9.563], [-1.258, 5.083, 9.563], [-0.87, 3.167, 12.997], [-4.469, 2.198, 13.055], [-2.262, -0.809, 12.996], [-4.199, 0.063, 14.994], [-2.937, 3.694, 14.995], [-1.327, 5.523, 14.971], [-2.208, 1.406, 14.937], [-4.06, -2.371, 14.978], [-2.183, -0.717, 17.043], [-0.874, 3.061, 17.043], [-4.509, 2.204, 17.066], [-4.213, 0.057, 19.14], [-2.948, 3.708, 19.139], [-4.051, -2.356, 19.139], [-1.328, 5.505, 19.139], [-2.232, 1.415, 19.139], [-2.183, -0.717, 21.235], [-0.875, 3.061, 21.235], [-4.51, 2.204, 21.211]]}}], "notes_on_the_results": {"notes": ["the search could add or remove atoms at the chemical potentials given, as if from a reservoir, and the interface energy includes what that gained; had the two crystals been their only source, with pure elements left over, the same cells would give 1.02 J/m², or less if those elements reacted in turn"]}, "run_times": ["structure search with the learned potential PET-MAD (167 atoms): 805 s on 16 vCPUs (Intel Xeon).", "r²SCAN relaxation in our DFT code (167 atoms): 188 s on 16 vCPUs (AMD EPYC).", "r²SCAN single point in our DFT code (167 atoms): 341 s on 16 vCPUs (AMD EPYC)."]}